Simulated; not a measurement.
{"formula": "CrO(OH)", "space_group": "Pmn2_1", "property": "relaxed structure and formation energy", "method": {"name": "r²SCAN+U (U = 1 eV on Cr)", "program": "dft", "known_error": "On oxides and halides with a U in our tests, it missed measured formation enthalpies by 0.03 eV per atom and volumes by 1% on average. Its competing phases and elements may have used any of our builds. Put on one zero, their energies agreed within 0.13 meV per atom in nine of ten, but about one magnetic run in fifty ended in another state."}, "notes": ["A learned potential took the relaxation's first steps, and DFT finished it. No distortion of lower symmetry was looked for, except any that an order of spins or orbitals brings, so the crystal may be unstable against one.", "The hull is built from a list of measured and predicted phases of these elements, in the same method. Most of those were relaxed by a learned potential and then loosely by DFT, which in a few left the potential's cell as it was.", "The energies of the metals with a U, and of O₂, F₂ and Cl₂, each have a shift that is fitted to measured formation enthalpies.", "The formation energy leaves out zero-point energy, which matters with so much hydrogen.", "A label such as O1 counts that element's sites, in the structure's order.", "The formation energy is relative to Cr's fitted energy, O₂'s fitted energy and H₂ molecules.", "Its gap is called direct or indirect in the zone of the magnetic cell, which is twice as large as the crystal's primitive cell and folds its bands.", "In our tests on oxides, the gap in r²SCAN with a U missed measured ones by 0.5 eV on average, and was about as often too wide as too narrow.", "r²SCAN+U can choose the wrong magnetic order, or give one to a crystal that really has none."], "caution": "Some of these results are doubtful; see the notes after them.", "structure": {"cell": {"a": 2.957, "b": 4.338, "c": 4.88}, "sites": [["Cr", "2a", 0, 0.2344, 0], ["O", "2a", 0, 0.4886, 0.3544], ["O", "2a", 0, 1.0114, 0.65], ["H", "2a", 0, 0.2982, 0.4809]], "relaxed_in": "r²SCAN+U (U = 1 eV on Cr)", "before_relaxation": {"source": "a measured one from the Crystallography Open Database", "space_group": "Pmn2_1", "cell": {"a": 2.955, "b": 4.292, "c": 4.858}, "sites": [["Cr", "2a", 0, 0.238, 0], ["O", "2a", 0, 0.485, 0.364], ["O", "2a", 0, 0.991, 0.655], ["H", "2a", 0, 0.285, 0.527]]}}, "values": {"formation_energy_eV_per_atom": -1.921, "energy_above_hull_meV_per_atom": 0, "band_gap_eV": 2.85, "gap_is_direct": false, "least_direct_gap_eV": 3.12, "density_g_per_cm3": 4.51, "volume_Å3_per_atom": 7.82, "magnetic_order": "antiferromagnetic", "kind_of_order_is_decided_in_this_method": true, "net_moment_μB_per_formula_unit": 0.0, "dimensions_of_bonding": 3, "is_polar": true, "nearest_neighbours_Å": {"O–H": 1.03, "Cr–O": 1.96}, "neighbours": {"Cr": "6 O (3 at 1.96, 2 at 2.03 and 1 at 2.05 Å) [CrO₆ octahedron, angles 84 to 98°]", "O1": "1 H at 1.03 Å and 3 Cr (2 at 2.03 and 1 at 2.05 Å)", "O2": "1 H at 1.49 Å (bonded to another atom) and 3 Cr at 1.96 Å", "H": "1 O at 1.03 Å, facing 1 O at 1.49 Å (O–H···O 177°)"}, "shortest_distances_of_other_pairs_Å": {"Cr–Cr": 2.96}, "lowest_mixture_of_other_formulas": [{"formula": "Cr(OH)3", "space_group": "R-3", "share_of_atoms": 0.583, "formation_energy_eV_per_atom": -1.577, "structure_is_by_analogy": true}, {"formula": "Cr2O3", "space_group": "R-3c", "share_of_atoms": 0.417, "formation_energy_eV_per_atom": -2.375, "structure_is_from": "the Materials Project"}], "energy_above_that_mixture_meV_per_atom": -12}, "measured": ["Measured at an unlisted temperature: a = 2.955 Å, b = 4.292 Å and c = 4.858 Å (Pernet et al., physica status solidi (a), 1977; COD 1008756). The relaxed volume is 1.6% larger. In the measured cell, the relaxed fractional coordinates put every atom but H within 0.09 Å of its measured place, and every H within 0.21 Å. A measured place of H is often rough, above all where it was found with X-rays, which hardly see H and put it too near the atom that it is bonded to.", "The measured bulk modulus is 191 GPa, at 300 K, by x-ray diffraction under pressure (Shito et al., High Pressure Research, 2019).", "The measured linear thermal expansion is 11 × 10⁻⁶/K, from 300 to 700 K, by x-ray diffraction under pressure (Shito et al., High Pressure Research, 2019). Expansion usually quickens as a crystal warms, so a value that takes in higher temperatures tends to lie above the one at 300 K.", "Measured on CrO(OH) (bracewellite, Pnma): density 4.47 g/cm³ (single crystal).", "Measured on CrO(OH) (bracewellite, Pnma): density 4.286 g/cm³ (X-ray density).", "Measured on Cr2O3(H2O) (phase not stated): formation enthalpy -358 kcal/mol (298 K).", "Measured on Cr2O3(H2O) (phase not stated): formation enthalpy -360 kcal/mol (298 K).", "Measured on Cr2O3(H2O) (phase not stated): formation enthalpy -358 kcal/mol, or -1.94 eV/atom (298 K).", "Measured on CrOOH (phase not stated): optical gap 3.0 eV (n-type inner layer of passive film on Cr, pH 8.5 buffer, photocurrent spectroscopy).", "Measured: volume 7.82 Å³/atom (diffraction).", "Measured: volume 7.70 Å³/atom (diffraction)."], "notes_on_the_results": {"notes": ["Through its 6 O, Cr shares edges with 2 Cr, and corners with 8 Cr (Cr–O–Cr 126 to 128°).", "Another structure of this formula, one from the Materials Project in space group Pnma, lies 1 meV per atom above the crystal, which counts as a tie, and its volume is about 4% larger.", "The relaxed crystal is itself among the listed phases, one from the Materials Project, and the Materials Project or the COD lists a sample in its space group.", "Occupations of the d shells' natural orbitals, out of 1 for each spin, with U = 1 eV on Cr: Cr, majority 0.99, 0.98 × 2, 0.31, 0.30 and minority 0.24, 0.23, 0.08 × 3."]}, "run_times": {"relaxation_and_ground_state": ["The learned potential PET-OMat, first guess at the structure, which DFT may not use (8 atoms): 9 s on 4 vCPUs (AMD EPYC).", "r²SCAN+U single point, 19 runs: from 6 s (8 atoms, 144 k-points, light settings) to 21 s (8 atoms, 720 k-points, spin-polarised) on 4 vCPUs (AMD EPYC), summing to 3.0 min.", "r²SCAN+U single point, 3 runs (spin-polarised): from 11 s (32 atoms, 48 k-points, light settings) to 18 s (16 atoms, 360 k-points) on 16 vCPUs (AMD EPYC), summing to 40 s.", "r²SCAN+U relaxation (8 atoms, 144 k-points, spin-polarised, 8 steps): 15 s on 4 vCPUs (AMD EPYC).", "r²SCAN+U relaxation (16 atoms, 72 k-points, spin-polarised, 6 steps): 12 s on 16 vCPUs (AMD EPYC).", "r²SCAN+U single point with band energies, 2 runs (16 atoms, 360 k-points, spin-polarised): 22 s (bands at 37 k-points) and 26 s (bands at 161 k-points) on 16 vCPUs (AMD EPYC).", "Together these used 40 vCPU-minutes."]}}